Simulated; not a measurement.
{"formula": "B4C", "space_group": "R-3m", "property": "the elastic constants, and the bulk, shear and Young's moduli", "method": {"name": "small strains, starting from the crystal as relaxed in LAK", "program": "VASP 6.6.1", "run_in": "LAK", "as_run": ["VASP strained the relaxed crystal, in LAK."], "in_general": "The cell is strained slightly along each independent direction, its atoms are relaxed, and the elastic constants are read from the stresses, in the ground state's own method and magnetic order. The moduli are Hill's means for a dense polycrystal at 0 K. They say how a perfect crystal gives at first, and nothing of when it yields or breaks. Our DFT code, VASP or ABINIT gives the forces and stresses, and our own scripts fit the constants to them. Outside our DFT code they also relax the atoms, and they correct VASP's stress for its cutoff.", "caveats": ["This is the ideal B₁₂(CCC) structure that was first published. Real boron carbide has mostly B₁₁C icosahedra and C–B–C chains, and a model of that is calculated apart."]}, "notes": ["VASP strained the relaxed crystal, in LAK."], "values": {"bulk_modulus_in_GPa": 231, "shear_modulus_in_GPa": 198, "Young's_modulus_in_GPa": 461}, "structure": {"cell": {"a": 5.655, "c": 12.12}, "sites": [["B", "18h", 0.1078, 0.8922, 0.3862], ["B", "18h", 0.1662, 0.8338, 0.1404], ["C", "3a", 0, 0, 0], ["C", "6c", 0, 0, 0.1096]], "relaxed_in": "LAK", "starting_structure": "a calculated one from the Materials Project"}, "notes_on_the_results": {"notes": ["Elastic constants in GPa (atoms relaxed under strains of about 1%, x along a and y in the plane of a and b): C₁₁ = 531, C₁₂ = 99.0, C₁₃ = 64.3, C₃₃ = 557, C₄₄ = 163, C₁₄ = 16.2.", "A polycrystal, by Hill's mean: bulk modulus 231 GPa, shear modulus 198 GPa, Young's modulus 461 GPa, Poisson's ratio 0.17."]}, "run_times": {"this_calculation": ["The learned potential PET-OMat, finite-difference Hessian to precondition DFT's relaxation, 5 runs (15 atoms): 9 to 12 s each on 4 vCPUs, summing to 52 s.", "VASP, LAK relaxation in a fixed cell for the elastic constants, 4 runs (15 atoms, 175 k-points): from 1.9 min (3 steps) to 2.9 min (4 steps) on 16 vCPUs (AMD EPYC), summing to 9.5 min.", "VASP, LAK relaxation in a fixed cell for the elastic constants (15 atoms, 175 k-points, 2 steps): 70 s on 4 vCPUs (AMD EPYC).", "Together these used 2.7 vCPU-hours."]}}